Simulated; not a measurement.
{"material": "amorphous Si₆₃Ba₂₀B₁₇ oxide", "family": "silicate glasses and oxynitrides", "design": {"base": "Si", "second": "Ba", "second_percent": 20, "third": "B", "third_percent": 17, "fourth": null, "fourth_percent": 0, "nitrogen": 0}, "nominal_atomic_percent": {"B": 6.26, "Ba": 7.37, "O": 63.17, "Si": 23.2}, "method": "One cell of this glass, which learned potentials quenched from the melt and DFT then relaxed. One cell's values scatter about the glass's. Springs kept the hot anions from pairing. So fast a quench leaves more disorder than a real glass has, and the composition may really crystallise or unmix. VASP then calculated the cells in r²SCAN+rVV10 at one k-point, without spin. A learned potential proposes how the ions follow a strain or a field, and directions in which it slides are pinned. That can leave one cell's modulus a fifth too high. The moduli are Voigt's averages, an upper bound. Neighbours are counted within 1.32 times the cation's usual distance to its three nearest anions, and their means are over the cations. The mean bond length averages each kind of bond's median. The formation energy is from the elements' crystals and molecules, with no correction. The electrons' responses are plain r²SCAN's. The spectrum is of independent electrons on a finer mesh, with the empty bands raised by HSE06's shift. Tauc's line is fitted where α is 30,000 to 200,000 per cm, and no gap is given where it ends well below the cells' lowest transitions. The index is at 633 nm, from ε∞ in a finite field, with that spectrum's dispersion.", "check_against_measurements": {"summary": "Against measurements on dense films and bulk glasses of oxides and oxynitrides, this method's mean error, and its root-mean-square error in a change, were: density 1% low and 5% (45 cases); Young's modulus 18% low and 21% (29 cases); index 1% high and 3% (34 cases); dielectric constant κ 3% low and 37% (76 cases); Tauc gap 13% low and 23% (31 cases, and 1 with no value). Over amorphous materials of all sorts, they were 1% high and 2% for 50 bond lengths, and 1% high and 13% for 53 coordination numbers. No formation energy or thermal conductivity was compared.", "properties": {"density": {"bar": "met", "least_change_taken_as_resolved": "12%"}, "Young's modulus": {"bar": "missed, with an error in a change of 21% (23% among films), against a bar of 11% and 64% for predicting no change", "least_change_taken_as_resolved": "26%"}, "refractive index": {"bar": "missed, with an error in a change of 4.1% among films, against a bar of 3.5% and 19% for predicting no change", "least_change_taken_as_resolved": "7%"}, "dielectric constant κ": {"bar": "missed, with an error in a change of 37% (45% among films), against a bar of 15% and 90% for predicting no change", "least_change_taken_as_resolved": "57%"}, "Tauc gap": {"bar": "missed, with an error in a change of 23%, against a bar of 9% and 39% for predicting no change", "least_change_taken_as_resolved": "26%"}, "mean bond length": {"bar": "missed, with an error in a change of 2.7% among films, against a bar of 2% and 22% for predicting no change", "least_change_taken_as_resolved": "4%"}, "mean coordination number": {"bar": "missed, with an error in a change of 13% (15% among films), against a bar of 10% and 69% for predicting no change", "least_change_taken_as_resolved": "17%"}}}, "atoms_in_the_cell": {"B": 6, "Ba": 7, "O": 62, "Si": 23}, "density_g_per_cm3": 3.088, "youngs_modulus_gpa": 43.37, "mean_coordination": 4.528, "mean_bond_length_angstrom": 1.988, "formation_energy_ev_per_atom": -2.983, "static_dielectric_constant": 6.903, "refractive_index": 1.565, "tauc_gap_ev": 6.506, "bulk_modulus_gpa": 25.594, "shear_modulus_gpa": 17.81, "electronic_dielectric_constant": 2.414, "hse06_gap_between_levels_at_gamma_ev": 5.309, "failures": [], "structure_from_the_learned_potential": {"cubic_cell_side_angstrom": 11.286, "positions_angstrom": {"B": [[8.121, 9.584, 5.991], [0.905, 3.66, 2.12], [4.323, 3.695, 3.438], [7.852, 0.121, 1.871], [6.03, 9.808, 7.016], [9.812, 0.859, 0.49]], "Ba": [[2.233, 6.468, 8.428], [10.563, 2.685, 9.37], [0.319, 9.581, 1.362], [5.773, 6.37, 6.477], [6.944, 11.058, 9.697], [3.666, 0.514, 1.988], [11.229, 9.655, 8.209]], "O": [[4.21, 7.054, 4.32], [0.359, 2.913, 3.119], [10.348, 7.06, 4.649], [2.891, 9.784, 0.941], [1.789, 6.942, 1.199], [10.42, 0.821, 7.631], [4.466, 9.571, 3.431], [2.577, 0.138, 7.919], [5.08, 0.475, 4.73], [0.901, 8.867, 4.231], [10.153, 4.439, 4.828], [8.655, 9.144, 9.367], [7.165, 10.369, 2.401], [4.447, 7.462, 1.777], [4.5, 3.249, 2.139], [10.558, 6.996, 0.983], [3.908, 2.899, 10.933], [3.388, 5.478, 6.199], [2.896, 10.384, 5.305], [3.204, 8.8, 7.85], [8.916, 8.408, 2.351], [3.924, 10.289, 9.901], [5.359, 9.27, 5.831], [8.3, 9.583, 4.63], [8.741, 8.621, 6.76], [6.401, 8.699, 7.952], [1.584, 6.393, 4.418], [5.146, 10.759, 7.679], [7.108, 4.263, 7.903], [5.059, 3.088, 4.409], [1.384, 9.16, 10.2], [7.948, 5.958, 5.329], [9.05, 5.764, 2.907], [8.726, 4.728, 10.127], [2.665, 2.639, 8.699], [0.399, 10.961, 5.668], [7.987, 6.531, 0.749], [0.691, 5.446, 10.452], [1.183, 2.041, 6.637], [7.948, 6.676, 8.39], [7.272, 10.47, 6.602], [6.394, 2.194, 6.454], [10.322, 1.847, 5.107], [5.347, 2.419, 8.858], [7.895, 1.896, 8.759], [4.158, 4.831, 8.929], [3.537, 7.711, 10.667], [2.042, 3.2, 1.464], [7.466, 3.92, 1.142], [6.463, 5.386, 10.293], [3.415, 4.684, 3.623], [0.668, 7.675, 6.662], [9.384, 2.201, 0.577], [3.667, 5.301, 0.608], [3.758, 1.993, 6.385], [7.24, 1.352, 1.776], [8.971, 2.822, 3.109], [1.507, 11.178, 3.174], [6.504, 7.998, 3.336], [9.091, 11.211, 1.302], [0.299, 4.8, 1.738], [10.75, 0.476, 10.964]], "Si": [[0.553, 7.49, 5.103], [0.545, 5.988, 0.629], [8.27, 2.644, 1.695], [10.298, 3.051, 4.045], [3.072, 5.88, 4.723], [4.451, 10.25, 4.931], [7.651, 5.119, 0.09], [5.103, 1.913, 5.535], [3.49, 3.758, 0.935], [4.88, 8.004, 3.205], [2.894, 9.266, 10.714], [7.561, 5.276, 9.062], [1.432, 10.378, 4.542], [11.166, 1.103, 6.27], [3.358, 6.874, 0.749], [4.046, 3.331, 9.317], [9.163, 6.896, 1.801], [7.72, 9.057, 3.233], [3.678, 10.228, 8.252], [7.984, 8.311, 8.21], [6.727, 2.641, 7.996], [9.294, 5.824, 4.549], [2.562, 1.676, 7.403]]}}, "structure_relaxed_by_dft": {"cubic_cell_side_angstrom": 11.273, "positions_angstrom": {"B": [[8.13, 9.578, 5.998], [0.898, 3.641, 2.113], [4.347, 3.687, 3.403], [7.855, 0.134, 1.901], [6.021, 9.793, 7.004], [9.836, 0.899, 0.55]], "Ba": [[2.254, 6.455, 8.41], [10.544, 2.703, 9.391], [0.286, 9.568, 1.368], [5.761, 6.358, 6.485], [6.891, 11.029, 9.689], [3.588, 0.533, 2.021], [11.231, 9.615, 8.189]], "O": [[4.207, 7.035, 4.318], [0.326, 2.889, 3.099], [10.333, 7.038, 4.636], [2.889, 9.769, 0.956], [1.778, 6.955, 1.19], [10.436, 0.825, 7.654], [4.454, 9.545, 3.415], [2.578, 0.179, 7.895], [5.099, 0.461, 4.711], [0.91, 8.839, 4.234], [10.147, 4.418, 4.838], [8.646, 9.137, 9.391], [7.176, 10.361, 2.428], [4.453, 7.426, 1.773], [4.506, 3.251, 2.095], [10.53, 6.974, 0.963], [3.887, 2.906, 10.873], [3.381, 5.452, 6.188], [2.897, 10.389, 5.279], [3.152, 8.818, 7.817], [8.924, 8.398, 2.361], [3.895, 10.29, 9.882], [5.35, 9.244, 5.818], [8.325, 9.557, 4.64], [8.747, 8.623, 6.783], [6.398, 8.687, 7.946], [1.584, 6.365, 4.392], [5.13, 10.743, 7.66], [7.122, 4.245, 7.904], [5.092, 3.068, 4.359], [1.364, 9.15, 10.206], [7.935, 5.935, 5.332], [9.044, 5.741, 2.902], [8.709, 4.736, 10.148], [2.666, 2.694, 8.629], [0.39, 10.925, 5.686], [7.946, 6.546, 0.769], [0.693, 5.439, 10.43], [1.189, 2.044, 6.566], [7.937, 6.665, 8.388], [7.261, 10.462, 6.59], [6.417, 2.19, 6.428], [10.289, 1.814, 5.103], [5.342, 2.407, 8.816], [7.893, 1.869, 8.761], [4.212, 4.849, 8.878], [3.541, 7.718, 10.649], [2.039, 3.171, 1.46], [7.422, 3.932, 1.159], [6.437, 5.394, 10.286], [3.43, 4.669, 3.605], [0.673, 7.62, 6.653], [9.358, 2.23, 0.596], [3.627, 5.293, 0.583], [3.769, 2.002, 6.329], [7.211, 1.352, 1.776], [8.926, 2.821, 3.129], [1.453, 11.168, 3.182], [6.508, 7.983, 3.344], [9.122, 11.24, 1.377], [0.319, 4.799, 1.738], [10.808, 0.532, 11.039]], "Si": [[0.554, 7.456, 5.088], [0.545, 5.985, 0.624], [8.227, 2.655, 1.709], [10.266, 3.026, 4.05], [3.074, 5.854, 4.706], [4.452, 10.231, 4.911], [7.615, 5.132, 0.109], [5.13, 1.908, 5.5], [3.475, 3.747, 0.902], [4.884, 7.98, 3.2], [2.877, 9.267, 10.71], [7.549, 5.267, 9.065], [1.417, 10.357, 4.548], [11.149, 1.093, 6.269], [3.348, 6.872, 0.74], [4.058, 3.347, 9.266], [9.147, 6.885, 1.803], [7.727, 9.044, 3.247], [3.652, 10.239, 8.234], [7.983, 8.3, 8.228], [6.739, 2.623, 7.978], [9.282, 5.798, 4.548], [2.566, 1.708, 7.349]]}}, "run_times": ["melt and quench on the learned potential PET-MAD-S 1.6 (with VASP's single points, to correct its pressure), 6 runs (98 to 100 atoms): 5,695 to 7,549 s each on 4 vCPUs (AMD EPYC).", "r²SCAN+rVV10 relaxation in VASP, 6 runs (98 to 100 atoms): 329 to 1,218 s each on 16 vCPUs (AMD EPYC).", "r²SCAN response to a field in VASP, 4 runs (98 to 100 atoms): 1,124 to 1,907 s each on 16 vCPUs (AMD EPYC).", "r²SCAN+rVV10 force constants in VASP, 4 runs (98 to 100 atoms): 435 to 753 s each on 16 vCPUs (AMD EPYC).", "r²SCAN+rVV10 elastic constants in VASP, 6 runs (98 to 100 atoms): 749 to 1,090 s each on 16 vCPUs (AMD EPYC).", "HSE06 levels in VASP, 4 runs (98 to 100 atoms): 132 to 220 s each on 16 vCPUs (AMD EPYC, Intel Xeon).", "r²SCAN optical spectrum in VASP, 4 runs (98 to 100 atoms): 333 to 1,014 s each on 16 vCPUs (AMD EPYC, Intel Xeon)."]}